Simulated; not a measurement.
{"formula": "Cs(BF4)2", "space_group": "C2/m", "property": "Bader charges", "method": {"name": "r²SCAN, with Bader's analysis of the density", "program": "our DFT code", "known_error": "In our tests on over 100 crystals, our DFT code's and VASP's mean charges of an element differed by 0.01 e in the median, and by about 0.3 e at most, in perchlorates, where our DFT code's match a calculation with all the electrons."}, "notes": ["Sites are numbered by element in the order of the structure's list, and are given only where an element's atoms differ by 0.05 e or more.", "A Bader charge is not an oxidation state: in a salt it's usually smaller, and in an alloy it also counts how the atoms share the space.", "Our own script averages the atoms' charges, and gives any maximum of the density on a bond between two like atoms of a non-metal or metalloid to those atoms.", "The remaining notes are on the crystal's structure and ground state.", "Where the moments lie on non-metals, the gap in r²SCAN can be far narrower than a hybrid functional's.", "r²SCAN can choose the wrong magnetic order, or give one to a crystal that really has none."], "caution": "The crystal's structure or ground state is in some doubt; see the notes after the results.", "structure": {"cell": {"a": 8.592, "b": 6.88, "c": 7.326, "beta": 123.37}, "sites": [["Cs", "2a", 0, 0, 0], ["B", "4i", 0.2524, 0, 0.7129], ["F", "4i", 0.2134, 0, 0.5043], ["F", "4i", 0.4638, 0, 0.8435], ["F", "8j", 0.199, 0.1656, 0.7675]], "relaxed_in": "r²SCAN", "starting_structure": "a calculated one from the Alexandria database"}, "values": {"mean_charges_e": {"Cs": 0.97, "B": 2.52, "F": -0.75}, "charges_of_unlike_sites_e": {"F1": -0.79, "F2": -0.49, "F3": -0.86}, "mean_basin_volumes_Å3": {"Cs": 35.7, "B": 1.0, "F": 16.1}}, "ground_state": {"method": "r²SCAN", "program": "our DFT code", "energy_above_hull_meV_per_atom": 38, "magnetic_order": "ferromagnetic", "kind_of_order_is_decided_in_this_method": false}, "notes_on_the_results": {"notes": ["The basins leave out 8% of the cell, where the density is under 0.001 electrons per bohr³.", "The remaining notes are on the crystal's structure and ground state.", "The magnetic order is undecided, since the lowest states are too close to rank with confidence."]}, "run_times": {"this_property": ["Our DFT code, r²SCAN single point with Bader charges (11 atoms, 252 k-points, spin-polarised): 43 s on 16 vCPUs (AMD EPYC)."]}}